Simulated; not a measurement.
{"formula": "BiSbTe3", "space_group": "P2/m", "property": "a dopant's or impurity's charge states, levels and formation energy", "of": {"defect": "V on Sb's site"}, "series": ["Guests on Sb's site in BiSbTe3 (P2/m)", "V on Sb's site in different crystals"], "results": {"r²SCAN+rVV10": {"method": {"name": "r²SCAN+rVV10 supercell at one k-point, searched from several starting structures in PBEsol, corrected for its size, and set against HSE06's band edges, with the energies of the states that are stable or nearly so from a larger supercell of 100 atoms at four k-points", "program": "VASP 6.6.1 for the supercells and the alignment of the band edges, and our DFT code for the host's permittivities, gap in HSE06 and competing phases, with our own scripts for the search, the relaxations and the size correction", "known_error": "As it's run here, against 45 measured levels of 3d metals on a site (19 in Si or Ge), this method was 0.21 eV off on average, or 17% of the gap (101% at worst), and mostly too high, where guessing mid-gap is 24% off. Any that it didn't find in the gap (8) count as at its edge. That missed our pass mark, since it often mistook the change from one guest to another. As it's run here, 30 levels of 3d metals were 0.19 eV from measured ones on average, or 22% of their mean depth, and mostly too high. Any that it didn't find in the gap (1) count as at its edge. For impurities of all sorts it missed our pass mark in Ge, since it lacked over a fifth of the levels and it often mistook the change from one guest to another: 29 levels were 24% of the gap off on average, and mostly too high. The tests of the method as it's run here weren't blind: the calculation, and our rules for which values count, were refined after results on those cases had been seen, though nothing was fitted to them. With earlier builds and no larger supercell, a blind test passed our mark on 28 levels of Ti to Cu, nearly all in tetrahedral semiconductors, whose depths were 0.18 eV from measured ones on average (21% of the mean depth), though both in gaps of over 3.5 eV were 0.8 eV too high. Formation energies were checked only for 8 interstitial 3d metals in Si, and were 0.43 eV (16%) from measured ones on average, and mostly too low.", "formation_energies": "They are VASP's, all lowered by 0.03 eV, which is our DFT code's difference from it on single points at a charge of −1, each with its own elements. That is because VASP's PAW files here are lighter."}, "values": {"host_band_gap_in_HSE06_eV": 0.6, "stable_charges": [0, -1], "transition_levels": [{"charges": "0/-1", "above_valence_band_eV": 0.09, "below_conduction_band_eV": 0.52}], "formation_energy_with_fermi_level_at_valence_band_top_eV": {"+1": 0.93, "0": 0.68, "-1": 0.77}, "formation_energy_with_fermi_level_in_mid_gap_eV": 0.46, "growth_for_these_energies": {"favours_the_defect": "most", "chemical_potentials_from_elements_at_0_K_eV": {"V": -1.22, "Sb": 0.0}, "in_equilibrium_with": ["elemental Sb", "solid Sb₂Te₃ from the Materials Project", "solid VTe₂ (structure by analogy)"]}, "unpaired_electrons": {"0": 2, "-1": 3}}, "bader_charges": {"method": "Bader's partition of r²SCAN+rVV10's density in our DFT code, on VASP's structures and spins, in units of e. They are usually much smaller than formal charges.", "by_the_cell's_charge": {"0": {"guest": 1.17, "atom_that_it_replaces": 0.6, "nearest_neighbours": [{"element": "Te", "count": 6, "mean_charge": -0.59, "in_the_perfect_crystal": -0.48}]}, "−1": {"guest": 1.07, "atom_that_it_replaces": 0.6, "nearest_neighbours": [{"element": "Te", "count": 6, "mean_charge": -0.61, "in_the_perfect_crystal": -0.48}]}}}, "second_code": {"method": "Our DFT code repeated the stable states in r²SCAN+rVV10 as single points on VASP's structures and spins, with its own PAW files and its own energies of the elements. It then searched each for a lower electronic state, with the spin free and the atoms held. The structures, the band edges, any change in a larger supercell and any hydrogen-like estimate are taken from the first calculation, so those aren't checked.", "levels_above_valence_band": {"(0/−1)": {"VASP_eV": 0.09, "dft_eV": 0.09, "difference_as_percent_of_the_gap": -0.3}}, "formation_energy_from_the_elements_in_mid_gap": {"VASP_eV": -0.72, "dft_eV": -0.76, "difference_as_percent": -4.6}, "search_by_charge": {"0": "It found no state more than 0.05 eV lower.", "−1": "It found no state more than 0.05 eV lower."}}}, "HSE06": {"method": {"name": "HSE06 supercell at one k-point, with the atoms relaxed from where r²SCAN+rVV10 left them after a search in PBEsol, and corrected for its size, with r²SCAN+rVV10's changes of energy in a larger supercell of 100 atoms at four k-points", "program": "Our DFT code, after the semilocal runs in VASP 6.6.1, with our own scripts for the search, the relaxations and the size correction", "known_error": "As it's run here, against 45 measured levels of 3d metals on a site (19 in Si or Ge), this method was 0.18 eV off on average, or 16% of the gap (101% at worst), where guessing mid-gap is 24% off. Any that it didn't find in the gap (7) count as at its edge. That missed our pass mark, since it often mistook the change from one guest to another. As it's run here, 30 levels of 3d metals were 0.18 eV from measured ones on average, or 21% of their mean depth. Any that it didn't find in the gap (5) count as at its edge. For impurities of all sorts it missed our pass mark in Ge, since it lacked over a fifth of the levels and it often mistook the change from one guest to another: 30 levels were 24% of the gap off on average, and mostly too high. The tests of the method as it's run here weren't blind: the calculation, and our rules for which values count, were refined after results on those cases had been seen, though nothing was fitted to them."}, "values": {"host_band_gap_eV": 0.63, "stable_charges": [0, -1], "further_charges_may_be_stable": true, "transition_levels": [{"charges": "0/-1", "above_valence_band_eV": null, "below_conduction_band_eV": null}]}}, "DD-RSH-CAM": {"method": {"name": "DD-RSH-CAM supercell at one k-point, with the atoms relaxed from where r²SCAN+rVV10 left them after a search in PBEsol, and also from where the other hybrid did, and corrected for its size, with r²SCAN+rVV10's changes of energy in a larger supercell of 100 atoms at four k-points", "program": "Our DFT code, after the semilocal runs in VASP 6.6.1, with our own scripts for the search, the relaxations and the size correction", "known_error": "As it's run here, against 42 measured levels of 3d metals on a site (19 in Si or Ge), this method was 0.23 eV off on average, or 19% of the gap (89% at worst), where guessing mid-gap is 24% off. Any that it didn't find in the gap (7) count as at its edge. That missed our pass mark, since it often mistook the change from one guest to another. It gave no value for 3 more. As it's run here, 27 levels of 3d metals were 0.44 eV from measured ones on average, or 51% of their mean depth. We count that as a miss. Any that it didn't find in the gap (7) count as at its edge. It gave no value for 3 more, which may be the harder ones. For impurities of all sorts it missed our pass mark in Ge, since it lacked over a fifth of the levels and it often mistook the change from one guest to another: 30 levels were 23% of the gap off on average, and mostly too high. The tests of the method as it's run here weren't blind: the calculation, and our rules for which values count, were refined after results on those cases had been seen, though nothing was fitted to them."}, "values": {"host_band_gap_eV": 0.47, "stable_charges": [0, -1], "further_charges_may_be_stable": true, "transition_levels": [{"charges": "0/-1", "above_valence_band_eV": null, "below_conduction_band_eV": null}]}}}, "formation_energy_from_the_elements_in_mid_gap": {"about": "The guest comes from its element at 0 K, and any atom that it replaces returns to its own, so no compound limits their chemical potentials. The Fermi level is in the middle of HSE06's gap, and each method has its own lowest charge there. The elements have r²SCAN's structures and magnetic orders in each method, but for weak moments and moves worth under 0.05 eV, and any change that r²SCAN found in a larger supercell is added in each. Unless it's noted otherwise, the r²SCAN and rev-vdW-DF2 values are VASP's, shifted by our DFT code's difference from it on single points in r²SCAN. The HSE06 value comes from the same code and supercells as its levels, with no dispersion forces. The rev-vdW-DF2 value comes from single points in VASP on r²SCAN's structures and spins, at each charge within 0.5 eV of the lowest in r²SCAN. HSE06's and rev-vdW-DF2's formation energies haven't been checked against measurements.", "r²SCAN+rVV10": {"program": "VASP, shifted towards our DFT code", "charge": -1, "energy_eV": -0.76}, "HSE06": {"no_value": "It isn't settled in this method."}, "rev-vdW-DF2": {"program": "VASP, shifted towards our DFT code", "charge": -1, "energy_eV": 0.14}, "agreement": {"on_the_sign": "they disagree", "spread_eV": 0.9, "spread_as_percent_of_the_mean_size": 200}}, "explaining_quantities": {"about": "These are for the first supercell, and the charges that came out stable, except those whose energy is only an estimate. Each functional relaxes from the last one's structure, and stops once it's predicted to gain under 8 meV more (16 in r²SCAN, after its first step), so distances may be a few hundredths of an Å off its own minimum, or still the last one's. One k-point can split bonds that should be equal, by as much as 6% for a soft centre in a narrow gap, and so a splitting of that size doesn't show a real distortion. A guest's move off its site may be false too. Orbitals are Kohn–Sham ones at the supercell's one k-point, which misses the band edges, and count from that functional's own valence-band top with no correction for the cell's charge, so they aren't transition levels. The nearest atoms needn't all be bonded.", "host_band_edges_on_r²SCAN+rVV10's_structure_with_the_mean_potentials_aligned": {"r²SCAN+rVV10": {"valence_band_top_eV": 0.0, "conduction_band_bottom_eV": 0.44}, "HSE06": {"valence_band_top_eV": -0.16, "conduction_band_bottom_eV": 0.44}}, "host_static_permittivity_in_r²SCAN_principal_values": [27.1, 157.0, 159.9], "r²SCAN+rVV10": {"moments_and_shares": "within VASP's atomic spheres", "nearest_atoms_of_the_replaced_atom_Å": {"Te": [2.98, 3.01, 3.02, 3.19, 3.2, 3.22]}, "by_charge": {"0": {"nearest_atoms_Å": {"Te": [2.81, 2.82, 2.84, 2.9, 2.91, 2.95]}, "guest_off_its_site_Å": 0.16, "largest_move_of_a_host_atom_Å": 0.29, "the_cell's_moment_μB": 2, "moment_on_the_guest_μB": 2.25, "highest_filled_orbital": {"eV": -0.24, "percent_on_the_guest": 32}, "lowest_empty_orbital": {"eV": 0.08, "percent_on_the_guest": 55}}, "-1": {"nearest_atoms_Å": {"Te": [2.85, 2.85, 2.87, 2.93, 2.93, 2.98]}, "guest_off_its_site_Å": 0.18, "largest_move_of_a_host_atom_Å": 0.27, "the_cell's_moment_μB": 3, "moment_on_the_guest_μB": 2.55, "highest_filled_orbital": {"eV": 0.03, "percent_on_the_guest": 57}, "lowest_empty_orbital": {"eV": 0.7, "percent_on_the_guest": 2}}}}, "HSE06": {"moments_and_shares": "Hirshfeld's and Voronoi's, in our DFT code", "nearest_atoms_of_the_replaced_atom_Å": {"Te": [2.96, 2.99, 3.0, 3.18, 3.2, 3.21]}, "by_charge": {"-1": {"is_settled": false, "nearest_atoms_Å": {"Te": [2.9, 2.9, 2.91, 2.93, 2.94, 2.98]}, "guest_off_its_site_Å": 0.19, "largest_move_of_a_host_atom_Å": 0.21, "the_cell's_moment_μB": 3, "moment_on_the_guest_μB": 2.8, "highest_filled_orbital": {"eV": -0.16, "percent_on_the_guest": 7}, "lowest_empty_orbital": {"eV": 0.97, "percent_on_the_guest": 1}}}}, "DD-RSH-CAM": {"moments_and_shares": "Hirshfeld's and Voronoi's, in our DFT code", "nearest_atoms_of_the_replaced_atom_Å": {"Te": [2.97, 3.0, 3.01, 3.19, 3.2, 3.22]}, "by_charge": {"-1": {"is_settled": false, "nearest_atoms_Å": {"Te": [2.94, 2.94, 2.95, 2.97, 2.98, 3.02]}, "guest_off_its_site_Å": 0.18, "largest_move_of_a_host_atom_Å": 0.18, "the_cell's_moment_μB": 3, "moment_on_the_guest_μB": 2.85, "highest_filled_orbital": {"eV": -0.22, "percent_on_the_guest": 2}, "lowest_empty_orbital": {"eV": 0.8, "percent_on_the_guest": 1}}}}}, "structure": {"host": {"relaxed_in": "r²SCAN+rVV10", "relaxed_by": "our DFT code", "cell": {"a": 7.526, "b": 4.339, "c": 10.692, "beta": 103.61}, "sites": [["Bi", "2m", 0.3967, 0, 0.1951], ["Sb", "2n", 0.1013, 0.5, 0.8084], ["Te", "1a", 0, 0, 0], ["Te", "1e", 0.5, 0.5, 0], ["Te", "2m", 0.2064, 0, 0.646], ["Te", "2n", 0.2771, 0.5, 0.3604]], "starting_structure": "an ordered model of a disordered alloy, made by putting other elements into a structure from the Materials Project or the Crystallography Open Database and relaxing it with the learned potential PET-OMat"}, "defect_in_r²SCAN+rVV10": {"supercell_vectors_Å": [[-7.526, 8.678, 0.004], [5.016, 4.339, 10.388], [2.51, 8.678, -10.393]], "the_16_nearest_atoms_from_the_guest_by_charge_Å": {"0": [["Te", 1.11, 1.98, -1.65], ["Te", 1.08, -2.01, -1.66], ["Te", -2.26, 0.01, -1.73], ["Te", -1.14, 2.01, 1.74], ["Te", -1.16, -2.03, 1.73], ["Te", 2.39, 0.0, 1.74], ["Sb", 0.0, 4.28, -0.15], ["Bi", -3.71, 2.15, -0.18], ["Bi", -3.72, -2.17, -0.21], ["Sb", -0.01, -4.32, -0.16], ["Bi", 3.76, -2.18, -0.2], ["Bi", 3.79, 2.13, -0.21], ["Sb", -2.45, -0.01, 3.81], ["Bi", 1.27, -2.17, 3.85], ["Bi", 1.27, 2.16, 3.87], ["Te", -2.44, 4.33, -1.92]], "-1": [["Te", 1.1, 2.01, -1.69], ["Te", 1.1, -2.01, -1.7], ["Te", -2.27, 0.01, -1.75], ["Te", -1.16, 2.05, 1.75], ["Te", -1.18, -2.05, 1.74], ["Te", 2.41, 0.01, 1.75], ["Bi", -3.69, 2.15, -0.2], ["Sb", 0.01, 4.28, -0.19], ["Sb", 0.02, -4.29, -0.19], ["Bi", -3.71, -2.15, -0.23], ["Bi", 3.76, 2.14, -0.24], ["Bi", 3.74, -2.18, -0.23], ["Sb", -2.45, 0.01, 3.78], ["Bi", 1.26, -2.16, 3.83], ["Bi", 1.28, 2.18, 3.85], ["Te", -5.01, 0.0, 1.82]]}}}, "notes": {"on all the methods": ["Charges from +2 to −2 were calculated, in a supercell of 50 atoms whose images lie 11.5 Å apart. There, at one mean-value k-point, away from Γ, VASP relaxed 51 defect structures with PBEsol, and then, with r²SCAN+rVV10, the best at each charge that the defect held. A relaxation stops, often at its first step in the second functional, once it is predicted to gain under 4 meV more in the first or 8 meV in the second (16 after its first step), and that gain is counted. One that runs out of steps may have up to 50 meV left. The size correction (after Kumagai and Oba) uses a static permittivity of 27 to 160 by axis. Across a direct gap of only 0.47 eV that permittivity may be too large, and so the correction too small. It may also be unconverged. Of the structures in PBEsol, 12 began from random distortions, at charges of +1, 0 and −1. Where PBEsol left other forms near the best there, the lowest few were relaxed in r²SCAN+rVV10 too. That stage found no clearly lower state that is counted.", "Only the nearest neighbours are listed, so longer bonds may be left out.", "Every value leaves out spin–orbit coupling, which in r²SCAN+rVV10 narrows the host's gap by 0.35 eV (78%).", "The host was relaxed with its symmetry kept. On a coarser k-mesh that both codes took, VASP's gap with the supercell's PAW files differs from our DFT code's in HSE06 by −0.069 eV (−11.4%), and in DD-RSH-CAM by −0.055 eV (−11.9%). The conduction-band bottom is set by our DFT code's gap, so depths below it from VASP's cells would change by as much against VASP's own.", "DD-RSH-CAM's share of exact exchange comes from the electronic permittivity in r²SCAN, and wasn't made self-consistent. Fitted to the screening in the random-phase approximation on r²SCAN's bands, its inverse range is 1.17 Å⁻¹.", "Spin–orbit coupling closes the host's gap in r²SCAN, or nearly does, and may invert its bands, so that gap's change may understate how far the edges move.", "The search can still miss a lower structure. In 91 settled defects of a random sample, twelve further random starting structures at each charge that they held lowered the least energy at some Fermi level by over 0.1 eV in 11, in r²SCAN's first supercell. The median of those falls was 0.4 eV (17% of the gap), and the largest 1.9 eV. Counting unstable charges too, 27 of 424 states fell by over 0.1 eV. This record's values include no such further random structures.", "To scale any error here, 0.1 eV is 17% of this crystal's gap in HSE06. The tests and other runs of ours that the methods' notes cite mostly used earlier builds of the programs."], "on r²SCAN+rVV10": ["Aligned by the mean electrostatic potential, HSE06's valence-band top lies 0.16 eV below r²SCAN+rVV10's, and its conduction-band bottom 0.01 eV above r²SCAN+rVV10's, whose gap is 0.44 eV with the supercell's settings. Unless it is said below, a deep level stays put while those edges move, so its depth changes by that edge's shift.", "With r²SCAN+rVV10, VASP also relaxed the states that are stable or nearly so in a larger supercell, of 100 atoms whose images lie 15.1 Å apart, and corrected them likewise. That changed their energies by +0.25 eV at +1, +0.16 eV at 0 and +0.05 eV at −1. In that cell they and the perfect crystal were last relaxed with four k-points in place of one, which by itself changed their energies by up to 0.03 eV, except that a state with a trapped or a widely spread carrier kept one, and takes that change from a state without it. The results include those changes, while the structures are the first cell's. Any other charge takes the change of the nearest one that was repeated. Counting from the valence-band top, the first cell alone gave (0/−1) at 0.20 eV. A still larger cell might move (0/−1) by up to as much again, either way.", "Where one more hole or electron leaves the structure and the other spins much as they were, the number of such carriers that are taken to move with their band edge grows by at most one, and beyond the stable charges it doesn't fall. ", "No positive state was found to be stable in the gap (though the crossing (+1/0) lies only 0.25 eV inside the valence band).", "At a charge of 0, with two unpaired electrons and 79% of the atoms' spin on one V, it has 6 Te at 2.81 to 2.95 Å, where Sb had 6 Te at 2.99 to 3.21 Å. At a charge of −1, with three unpaired electrons and 86% of the atoms' spin on one V, it has 6 Te at 2.85 to 2.98 Å, where Sb had 6 Te at 2.99 to 3.21 Å.", "These energies put the crystal 2 meV per atom above its competing phases of other formulas, which is within the functional's error, so it is taken as level with them, which narrows the chemical potentials' range or fixes them.", "Where V has a partly filled d or f shell, its levels are less sure, since r²SCAN misplaces such a shell.", "No formation energy is given at a charge of −2, where the spin that lay lowest in PBEsol had some of its charge in a band, so that the one that was kept may be an excited state.", "At a charge of +2 and +1, where it isn't stable, the last carriers may be the band's own, which only so small a cell holds near the defect.", "The chemical potentials rest on energies at 0 K in r²SCAN+rVV10, by our DFT code, of the elements, the host and any competing phases, each relaxed within its symmetry and searched for lower magnetic states in small cells. Those phases were picked from lists of known and predicted crystals by earlier calculations and learned potentials' estimates, so one may have been missed. Unmeasured cells that seem to be only the host with a little of the guest weren't counted."], "on HSE06": ["Our DFT code then relaxed the perfect cell and six of the defect's structures in HSE06, on the same lattice but without dispersion forces. The perfect cell's atoms moved by up to 0.05 Å, which gained 0.05 eV, and the defect's structures were given the same moves beforehand. The valence-band top and the gap of 0.63 eV are HSE06's by our DFT code for the crystal's own cell, whose atoms were relaxed likewise, but on a k-mesh and with its symmetry kept. That widened the gap by 0.03 eV.", "At each structure's end our DFT code searched for a lower electronic state, with the net spin free. The atoms were held in that search, so it can miss a state that is lower only once they have moved. At a charge of +2 it found a state 0.58 eV lower, with a net moment of 2.0 μB, which isn't counted, since a carrier is in a band or a wide orbital there, which gains too much by exchange with itself in so small a cell. At a charge of −2 it found a state 1.75 eV lower, with a net moment of 2.0 μB, which isn't counted, since a carrier is in a band or a wide orbital there, which gains too much by exchange with itself in so small a cell.", "With r²SCAN+rVV10, VASP also relaxed the states that are stable or nearly so in a larger supercell, of 100 atoms whose images lie 15.1 Å apart, and corrected them likewise. That changed their energies by +0.25 eV at +1, +0.16 eV at 0 and +0.05 eV at −1. In that cell they and the perfect crystal were last relaxed with four k-points in place of one, which by itself changed their energies by up to 0.03 eV, except that a state with a trapped or a widely spread carrier kept one, and takes that change from a state without it. HSE06 wasn't run in that cell, and its energies at those charges are given the same changes. A still larger cell might move a level by up to as much again, either way. Any other charge takes the change of the nearest one that was repeated.", "As the Fermi level rises through the gap, the defect's charge goes from 0 to −1. (0/−1) isn't settled: at a charge of 0, a further hole may well be held like the one before it, but this method can't show by how much. It isn't known whether the defect can turn positive.", "Counting from the valence-band top, the study from r²SCAN+rVV10's energies, in HSE06's gap of 0.60 eV on r²SCAN's structure, has (0/−1) at 0.09 eV.", "At a charge of −1, with three unpaired electrons and 91% of the atoms' spin on one V, it has 6 Te at 2.90 to 2.98 Å, where Sb had 6 Te at 2.96 to 3.20 Å.", "In HSE06 some of the charge is in a band at a charge of +1, so that state is left out.", "The defect's own relaxation in HSE06 gained 0.04 eV at +2, 0.04 eV at 0, 0.04 eV at −1 and 0.20 eV at −2.", "Where V has a partly filled d or f shell, its levels are less sure, since its starting structures and spins come from semilocal functionals, and a hybrid too can misplace such a shell.", "These further numbers aren't settled. By HSE06's own states, at +2, +1, 0, −1 and −2, (0/−1) lies 0.10 eV inside the valence band."], "on DD-RSH-CAM": ["Our DFT code then relaxed the perfect cell and seven of the defect's structures in DD-RSH-CAM, on the same lattice but without dispersion forces. The perfect cell's atoms moved by up to 0.02 Å, which gained 0.00 eV, and the defect's structures were given the same moves beforehand. The valence-band top and the gap of 0.47 eV are DD-RSH-CAM's by our DFT code for the crystal's own cell, whose atoms were relaxed likewise, but on a k-mesh and with its symmetry kept. That widened the gap by 0.01 eV. DD-RSH-CAM's share of exact exchange falls from 100% at short range to 3% at long range, which is the inverse of the crystal's electronic permittivity, and is half way between at 0.4 Å.", "At each structure's end our DFT code searched for a lower electronic state, with the net spin free. The atoms were held in that search, so it can miss a state that is lower only once they have moved. For the states that count it found none more than 0.03 eV lower.", "At a charge of 0 the defect was also relaxed from the structure and spin that it has in HSE06, which gave no clearly lower state that it holds tightly.", "With r²SCAN+rVV10, VASP also relaxed the states that are stable or nearly so in a larger supercell, of 100 atoms whose images lie 15.1 Å apart, and corrected them likewise. That changed their energies by +0.25 eV at +1, +0.16 eV at 0 and +0.05 eV at −1. In that cell they and the perfect crystal were last relaxed with four k-points in place of one, which by itself changed their energies by up to 0.03 eV, except that a state with a trapped or a widely spread carrier kept one, and takes that change from a state without it. DD-RSH-CAM wasn't run in that cell, and its energies at those charges are given the same changes. A still larger cell might move a level by up to as much again, either way. Any other charge takes the change of the nearest one that was repeated.", "As the Fermi level rises through the gap, the defect's charge goes from 0 to −1. (0/−1) isn't settled: at a charge of 0, a further hole may well be held like the one before it, but this method can't show by how much. It isn't known whether the defect can turn positive.", "Counting from the valence-band top, the study from r²SCAN+rVV10's energies, in HSE06's gap of 0.6 eV, has (0/−1) at 0.09 eV. That puts (0/−1) 0.52 eV below HSE06's conduction-band bottom.", "At a charge of −1, with three unpaired electrons and 93% of the atoms' spin on one V, it has 6 Te at 2.94 to 3.02 Å, where Sb had 6 Te at 2.98 to 3.21 Å.", "In DD-RSH-CAM some of the charge is in a band at a charge of +2, +1, 0 and −2, so those are left out.", "The defect's own relaxation in DD-RSH-CAM gained 0.06 eV at −1.", "Where V has a partly filled d or f shell, its levels are less sure, since its starting structures and spins come from semilocal functionals, and a hybrid too can misplace such a shell.", "These further numbers aren't settled. A state at a charge of 0 isn't counted, since some of the charge is in a band. If it is counted, then by DD-RSH-CAM's own states, at +2, +1, 0, −1 and −2, (0/−1) lies 0.24 eV inside the valence band. The energy of so spread a hole depends on the cell. At its one k-point, the perfect crystal's highest filled level lies 0.23 eV below the valence-band top, and the hole gains up to 0.06 eV by exchange with itself."]}, "run_times": ["HSE06 single point, with a search for lower states, in our DFT code (50 atoms): 285 s on 8 vCPUs (AMD EPYC).", "HSE06 relaxation, with a search for lower states, in our DFT code, 7 runs (50 atoms): 371 to 4,752 s each on 8 vCPUs (AMD EPYC, Intel Xeon).", "HSE06 band edges of the host in our DFT code, 2 runs (10 atoms): 15 to 25 s each on 16 vCPUs (Intel Xeon).", "HSE06 relaxation of the host's own cell in our DFT code (10 atoms): 47 s on 8 vCPUs (AMD EPYC).", "DD-RSH-CAM single point, with a search for lower states, in our DFT code (50 atoms): 1,523 s on 8 vCPUs (Intel Xeon).", "DD-RSH-CAM relaxation, with a search for lower states, in our DFT code, 8 runs (50 atoms): 1,033 to 2,478 s each on 8 vCPUs (AMD EPYC, Intel Xeon).", "DD-RSH-CAM band edges of the host in our DFT code, 2 runs (10 atoms): 16 to 29 s each on 16 vCPUs (Intel Xeon).", "DD-RSH-CAM relaxation of the host's own cell in our DFT code (10 atoms): 58 s on 8 vCPUs (AMD EPYC).", "HSE06 single point of a reference in our DFT code, 2 runs (1 to 2 atoms): 14 to 64 s each on 8 vCPUs (AMD EPYC, Intel Xeon).", "r²SCAN+rVV10 single point, with a search for lower states, in our DFT code, 3 runs (50 atoms): 57 to 271 s each on 8 vCPUs (AMD EPYC, Intel Xeon).", "r²SCAN+rVV10 single point of a reference in our DFT code, 2 runs (1 to 2 atoms): 3 to 18 s each on 8 vCPUs (AMD EPYC, Intel Xeon)."]}